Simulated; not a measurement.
{"formula": "Y3Mg3IrCuAg", "space_group": "P-6", "property": "Mössbauer parameters", "of": {"nucleus": "193Ir"}, "method": {"name": "r²SCAN", "program": "dft", "known_error": "These runs use's own PAW data, which differ from the ground state's."}, "notes": ["Spin–orbit coupling is left out, which can move the gradients at and beside Ir. In our tests it moved some heavy elements' by next to nothing, and Bi's in Bi₂Se₃ by over half."], "values": {"sites": {"Ir": {"isomer_shift_mm_per_s": 2.18, "quadrupole_splitting_mm_per_s": 4.55, "Vzz_1e21_V_per_m2": 29.5, "asymmetry": 0, "Vzz_axis": "along c"}}}, "structure": {"cell": {"a": 7.591, "c": 3.945}, "sites": [["Y", "3j", 0.3063, 0.0652, 0], ["Mg", "3k", 0.0908, 0.6668, 0.5], ["Ir", "1b", 0, 0, 0.5], ["Cu", "1c", "1/3", "2/3", 0], ["Ag", "1f", "2/3", "1/3", 0.5]], "relaxed_in": "r²SCAN", "starting_structure": "a calculated one from the Open Quantum Materials Database"}, "ground_state": {"method": "r²SCAN", "program": "dft", "energy_above_hull_meV_per_atom": 0, "magnetic_order": "none"}, "notes_on_the_results": {"notes": ["The parameters are for atoms at rest. Velocities are for the γ ray of 73 keV. The splitting has the sign of eQVzz, for the ground level's tabulated quadrupole moment Q of +751 mb (Stone, IAEA, INDC(NDS)-0833, 2021).", "By Löwdin's projections in the DFT code, Ir's d orbitals hold 8.28 electrons, and dxy + dx²−y² − (dxz + dyz)/2 − dz² is +0.05, with z along the axis of Vzz. These counts move charge from anions to cations, so they compare only between sites with like neighbours, and to about 0.03 electron. A positive imbalance makes Vzz more positive, but uneven p orbitals, which aren't counted, often outweigh it.", "The isomer shift is against Ir metal, from the density at the nucleus by a straight line that is fitted to the measured shifts of 7 sites. So few sites make the known error itself unsure, and five of them are complex ions, which we calculated in salts of our own choice."]}, "run_times": {"this_property": ["r²SCAN single point with electric field gradients (9 atoms, 2,541 k-points): 1.9 min on 4 vCPUs (Intel Xeon).", "r²SCAN single point with electric field gradients on a coarser k-mesh as a check (9 atoms, 1,200 k-points): 78 s on 4 vCPUs (Intel Xeon).", "r²SCAN single point (9 atoms, 588 k-points): 44 s on 4 vCPUs (AMD EPYC).", "Together these used 16 vCPU-minutes."]}}